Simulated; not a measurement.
{"formula": "Sr2CdAs2", "space_group": "Cmc2_1", "property": "surface energy and band edges", "of": {"face": "(0 0 1)", "terminations": ["half a plane of Sr, with Sr at 1.20 Å and As at 1.57 Å beneath it as cut", "half a plane of Sr, with Cd at 1.19 Å beneath it as cut"]}, "method": {"name": "r²SCAN+rVV10 on a slab", "program": "dft"}, "notes": ["The cut leaves half of one plane on each side, and a face that ends in a whole plane can have very different values.", "The cut breaks 9.3 Sr–As (3.05 to 3.19 Å) and 2.7 Cd–As (2.81 Å) bonds per nm², besides 2.7 Sr–Cd (3.34 Å) contacts, for the two new faces together.", "The slab's two sides differ, so its energy and stress are their means, and any pair of numbers is in the order of the terminations.", "The slab is bare and stoichiometric. A learned potential (PET-OMat) chose its cut."], "caution": "Some of these results are doubtful; see the notes after them.", "structure": {"cell": {"a": 4.446, "b": 16.887, "c": 7.595}, "sites": [["Sr", "4a", 0, 0.0344, 0], ["Sr", "4a", 0, 0.203, 0.3416], ["Cd", "4a", 0, 0.4044, 0.1565], ["As", "4a", 0, 0.1752, 0.7485], ["As", "4a", 0, 0.437, 0.7938]], "relaxed_in": "r²SCAN+rVV10", "starting_structure": "a measured one from the Crystallography Open Database", "slab": {"atoms": 60, "thickness_A": 22.8, "surface_cell": {"a": 8.73, "b": 8.89, "gamma": 75.2}}}, "values": {"mean_surface_energy_J_per_m2": null, "ionisation_energy_eV": null, "electron_affinity_eV": null}, "ground_state": {"method": "r²SCAN+rVV10", "program": "dft", "energy_above_hull_meV_per_atom": 0, "magnetic_order": "none"}, "notes_on_the_results": {"notes": ["As cut, the slab has an electric field inside, from a polar cut or from charge that passes between its sides, and it wasn't relaxed. Another termination of this face needn't have one. Such a field tilts a slab's levels, and makes its energy depend on its thickness. So its figures are unreliable, and none is given as a value.", "The remaining notes are on the crystal's structure and ground state.", "At its size, the gap in r²SCAN+rVV10 is typically 20 to 40% too narrow, by our tests, and can be under half the real one."], "on_the_method": {"known_error": "None applies, since it gives no value."}}, "run_times": {"this_property": ["The learned potential PET-OMat, first guess at the structure, which DFT may not use (10 atoms): 10 s on 4 vCPUs (AMD EPYC).", "The learned potential PET-OMat, screening and relaxations of candidate slabs, 4 runs (at most 128 atoms): from 28 s (1 face) to 4.8 min (13 faces) on 16 vCPUs, summing to 6.6 min.", "r²SCAN+rVV10 relaxation in a fixed cell (30 atoms, 9 k-points, cell with vacuum, 6 steps): 96 s on 4 vCPUs (AMD EPYC 9R45).", "r²SCAN+rVV10 single point, 4 runs: from 17 s (10 atoms, 112 k-points) to 1.9 min (30 atoms, 12 k-points, cell with vacuum) on 4 vCPUs, summing to 4.3 min.", "r²SCAN+rVV10 relaxation in a fixed cell, 5 runs (cell with vacuum): from 34 s (20 atoms, 15 k-points, 5 steps) to 2.3 min (80 atoms, 6 k-points, 5 steps) on 16 vCPUs, summing to 5.8 min.", "r²SCAN+rVV10 single point, 14 runs: from 14 s (30 atoms, 6 k-points, cell with vacuum) to 9.4 min (60 atoms, 49 k-points, cell with vacuum) on 16 vCPUs, summing to 27 min.", "r²SCAN+rVV10 single point, 2 runs: 40 s (10 atoms, 140 k-points) and 53 s (20 atoms, 12 k-points, cell with vacuum) on 4 vCPUs (Intel Xeon).", "r²SCAN+rVV10 single point with band energies, 3 runs (cell with vacuum): from 1.9 min (30 atoms, 28 k-points, bands at 26 k-points) to 4.7 min (80 atoms, 8 k-points, bands at 14 k-points) on 16 vCPUs (Intel Xeon), summing to 8.7 min.", "r²SCAN+rVV10 single point with band energies, 2 runs (10 atoms, bands at 1 k-point): 20 s (48 k-points) and 27 s (80 k-points) on 4 vCPUs (Intel Xeon).", "HSE06 single point (10 atoms, 48 k-points): 22 s on 16 vCPUs (AMD EPYC).", "HSE06 single point, 3 runs (cell with vacuum): from 83 s (20 atoms, 12 k-points) to 5.1 min (50 atoms, 3 k-points) on 16 vCPUs (Intel Xeon), summing to 10 min.", "Together these used 16 vCPU-hours.", "These runs were for 5 cuts of its faces together."]}}